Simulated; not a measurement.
{"formula": "CeCd11", "space_group": "Pm-3m", "property": "a calculation that gave no result", "of": {"calculation": "magnetocrystalline anisotropy", "settings": {"functional": "r2SCAN", "self-consistent": false}}, "method": {"name": "magnetocrystalline anisotropy, for the crystal as relaxed in r²SCAN", "program": "dft"}, "notes": ["The remaining notes are on the crystal's structure and ground state.", "r²SCAN leaves the 4f electron of trivalent Ce at the Fermi level, which can make an insulator a metal. A partly filled 4f shell has several states in r²SCAN, and a calculation can end in one that is up to 0.1 eV per atom above the lowest.", "r²SCAN can give a metal moments that are too large, or that the real one lacks, and can choose the wrong order."], "caution": "The crystal's structure or ground state is in some doubt; see the notes after the results.", "structure": {"cell": {"a": 9.354}, "sites": [["Ce", "3c", 0, 0.5, 0.5], ["Cd", "1a", 0, 0, 0], ["Cd", "8g", 0.343, 0.343, 0.343], ["Cd", "12i", 0, 0.2335, 0.2335], ["Cd", "12j", 0.5, 0.1548, 0.1548]], "relaxed_in": "r²SCAN", "starting_structure": "a calculated one from the Materials Project"}, "ground_state": {"method": "r²SCAN", "program": "dft", "energy_above_hull_meV_per_atom": 0, "magnetic_order": "ferromagnetic", "kind_of_order_is_decided_in_this_method": false}, "notes_on_the_results": {"notes": ["No orbital moments are given, since the spins' response to spin–orbit coupling could not be solved. By its cubic symmetry the crystal has no anisotropy of second order.", "The remaining notes are on the crystal's structure and ground state.", "One compound that might be among its lowest competing phases, Ce₂Cd₁₇ (from the Materials Project, space group P6_3/mmc, with 38 atoms in its primitive cell), went uncalculated, so the energy above the hull may be too low.", "Learned potentials relaxed some other structures of this formula and put them higher, and DFT didn't calculate them, so one may still be lower.", "The magnetic order is undecided, since the states that were compared may fill their orbitals differently."]}, "run_times": {"this_calculation": ["r²SCAN single point with force-theorem magnetic anisotropy, stopped by an error (36 atoms, 54 k-points, spin-polarised): 5.2 min on 16 vCPUs (AMD EPYC)."]}}